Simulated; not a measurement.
{"formula": "Cs2CuH5", "space_group": "I4mm", "property": "relaxed structure and formation energy", "method": {"name": "r²SCAN", "program": "dft", "known_error": "On compounds other than oxides and halides in our tests, it missed measured formation enthalpies by 0.06 eV per atom and volumes by 1.6% on average. Its competing phases and elements may have used any of our builds. Put on one zero, their energies agreed within 0.13 meV per atom in nine of ten, but about one magnetic run in fifty ended in another state."}, "notes": ["A learned potential took the relaxation's first steps, and DFT finished it. No distortion of lower symmetry was looked for, except any that an order of spins or orbitals brings, so the crystal may be unstable against one.", "The hull is built from a list of measured and predicted phases of these elements, in the same method. Most of those were relaxed by a learned potential and then loosely by DFT, which in a few left the potential's cell as it was.", "In our tests the cohesive energies of 22 transition metals missed by 0.4 eV per atom on average, and a compound carries its elements' errors in proportion.", "The formation energy leaves out zero-point energy, which matters with so much hydrogen.", "A label such as H1 counts that element's sites, in the structure's order.", "The formation energy is relative to bcc Cs, fcc Cu and H₂ molecules.", "Our list of phases has no other structure of this formula, so none was compared.", "The gap in r²SCAN is typically 20 to 30% too narrow, by our tests."], "structure": {"cell": {"a": 6.216, "c": 9.012}, "sites": [["Cs", "4b", 0, 0.5, 0], ["Cu", "2a", 0, 0, 0.2221], ["H", "2a", 0, 0, 0.0315], ["H", "8c", 0.1684, 0.1684, 0.2537]], "relaxed_in": "r²SCAN", "before_relaxation": {"source": "a calculated one from the Alexandria database", "space_group": "I4mm", "cell": {"a": 6.252, "c": 9.094}, "sites": [["Cs", "4b", 0, 0.5, 0], ["Cu", "2a", 0, 0, 0.222], ["H", "2a", 0, 0, 0.0318], ["H", "8c", 0.1694, 0.1694, 0.2553]]}}, "values": {"formation_energy_eV_per_atom": -0.104, "energy_above_hull_meV_per_atom": 64, "cohesive_energy_eV_per_atom": 2.22, "band_gap_eV": 1.49, "gap_is_direct": true, "least_direct_gap_eV": 1.49, "density_g_per_cm3": 3.19, "volume_Å3_per_atom": 21.76, "magnetic_order": "none", "dimensions_of_bonding": 3, "is_polar": true, "nearest_neighbours_Å": {"Cu–H": 1.51, "Cs–H": 3.12}, "neighbours": {"Cs": "10 H (2 at 3.12, 4 at 3.21 and 4 at 3.25 Å)", "Cu": "5 H (4 at 1.51 and 1 at 1.72 Å) [CuH₅ square pyramid]", "H1": "1 Cu at 1.72 Å and 4 Cs at 3.12 Å", "H2": "1 Cu at 1.51 Å and 4 Cs (2 at 3.21 and 2 at 3.25 Å)"}, "shortest_distances_of_other_pairs_Å": {"Cs–Cu": 3.7}, "lowest_mixture_of_other_formulas": [{"formula": "CsCuH2", "space_group": "C2/c", "share_of_atoms": 0.5, "formation_energy_eV_per_atom": -0.206, "structure_is_from": "our own calculations"}, {"formula": "CsH", "space_group": "Fm-3m", "share_of_atoms": 0.25, "formation_energy_eV_per_atom": -0.26, "structure_is_from": "the Materials Project"}, {"formula": "H2", "share_of_atoms": 0.25}], "energy_above_that_mixture_meV_per_atom": 64}, "notes_on_the_results": {"notes": ["No moments survive from a start with parallel spins.", "The band gap is direct, at the zone-boundary point k = (0.5, 0.5, 0.5). Here k is in the reciprocal axes of the conventional cell."]}, "run_times": {"relaxation_and_ground_state": ["The learned potential PET-MAD, first guess at the structure, which DFT may not use (8 atoms): 17 s on 4 vCPUs (Intel Xeon).", "r²SCAN single point, 2 runs (8 atoms): 14 s (75 k-points, spin-polarised) and 16 s (6×6×6 k-mesh) on 4 vCPUs (Intel Xeon).", "r²SCAN relaxation (8 atoms, 75 k-points, 6 steps): 19 s on 4 vCPUs (Intel Xeon).", "r²SCAN single point with band energies, 3 runs (8 atoms, 75 k-points): from 7 s (bands at 10 k-points) to 10 s (bands at 60 k-points) on 4 vCPUs (Intel Xeon), summing to 25 s.", "Together these used 6.1 vCPU-minutes."]}}